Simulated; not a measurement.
{"step": "MoCl4* → MoCl3* + Cl*", "covered_by": "H*, 12 in the cell, or 10.7 a nm²", "face": "Mo(110)", "about": "Part of a network of reactions for the thermal atomic layer deposition of Mo on itself. The slab was cut from the crystal at rev-vdW-DF2's lattice (a = 3.149 Å), and is 6.7 Å thick, with its lowest 50% of atoms held. In rev-vdW-DF2's tests of this slab with Cl, CO and an adatom, a finer k-mesh than the energies' moved an energy of adsorption by up to 0.03 eV (1.5%), a wider cell (where the site was the same) by 0.02 eV (0.8%), and more held layers by 0.02 eV (0.9%), where the percentages are of those energies' mean size. ", "method": "Plane-wave PAW DFT in our DFT code. rev-vdW-DF2 made the structures and vibrations, from starts that learned potentials proposed, and r²SCAN+rVV10, optB88-vdW and RPBE are single points on those structures. optB88-vdW is close kin to rev-vdW-DF2, so their agreement shows little. RPBE has no dispersion, so it binds large fragments too weakly, to the slab and to each other. A star marks what is adsorbed. Energies are electronic, with no zero-point energy unless they say so. PET-MAD ran with D3 dispersion. The slab is Mo64, with its lowest 32 atoms held, in a cell of 1.12 nm² by 25 Å, with a dipole correction. Its k-mesh is 2×2 shifted for structures and 3×3 for energies, which are extrapolated from a Gaussian smearing of 0.2 eV. Each energy had a search for lower electronic states. rev-vdW-DF2's also tested for a magnet, and the other methods have spin only where it found one. In a bond or a structure the slab's atoms are marked (s) and the layer's (l), and z is from the slab's highest atom under the layer alone. Atoms count as bonded within 1.22 times the sum of their covalent radii plus 0.1 Å, and hollows of different stacking aren't told apart. Wavenumbers are with the slab held still, so by the reduced mass the stretch of a bond to one of its atoms is too low, by up to about half where that atom is much the lighter. The layer is held still too, so the stretch of a heavy atom's bond to one of its light atoms can be several times too low. The layer's copies are spectators, and whatever the equation names is added to them. Every structure has that same count, which stay whole on the slab but are arranged anew, and its energy is taken against the layer alone, as its own search arranged it, which needn't be the lowest way. What is added can squeeze the spectators into the rest of a small cell, which can cost more than on a wide face at this coverage. Only a metal atom that is added, bare or in a complex, may bond to spectators, and not if one of its ligands is their like. Any other bond to one counts as another species, and so as another step. Whether such a layer would form, or last at a process's temperature, isn't tested here. Each reactant and product is at its lowest found, in a cell of its own with the whole layer. But MoCl4* was sought by landing the free molecule, so a lower form may lie behind a barrier. A path may pass through such a form, and the values still count from the given one.", "the_layer_alone_in_rev-vdW-DF2": {"copies_by_their_bonds": {"H to 3 Mo": 12}}, "search": "The learned potential PET-MAD began 18 scans and 40 guesses with the bonds half made, tried tops in 64 further arrangements of the spectators, and refined the lowest. DFT tried 2 of its lowest paths, and a lower one may exist. Moves between sites, of the spectators too, are taken to be faster than the step.", "known_errors": ["Against 15 barriers of small molecules on Ru, Rh, Ir and NiAl, derived from measurements (three are those of functionals that match molecular beams, one of them RPBE), the mean absolute error was 0.41 eV (46% of the mean size) in rev-vdW-DF2, 0.50 (55%) in r²SCAN+rVV10, 0.35 (39%) in optB88-vdW and 0.16 (18%) in RPBE. On average rev-vdW-DF2 put the 7 from the gas 0.56 eV (77%) too low, the 5 splittings on the surface 0.29 eV (31%) too low and the 3 recombinations 0.28 eV (22%) too high. In rev-vdW-DF2, 29 differences between them of over 0.2 eV (0.87 on average) were 58% off, and 86% had the right sign. So rev-vdW-DF2 missed our pass mark (0.2 eV and 25%, with differences under 50% off and 85% right in sign). RPBE met it. Trends between faces are barely tested. No measured case had a halogen, a precursor or a large ligand, or was on Mo or a silicide.", "In all 26 whole reactions that were checked against tabulated enthalpies (of metal halides, carbonyls and RuO₄), all four methods put the way from the gaseous precursor to the film too far uphill, by a mean 1.6 to 1.9 eV a molecule (47% to 57% of the mean size). Their spread doesn't show this error, and how it's shared among the steps is unknown.", "That check is of clean faces. Among spectators only two values were checked, water's binding among O on Ru and CO's barrier to burning among O on Rh (with 0.44 of a layer, against the measured 0.5), and the mean absolute error was 0.18 eV (20% of the mean size) in rev-vdW-DF2, 0.33 (37%) in r²SCAN+rVV10, 0.18 (21%) in optB88-vdW and 0.27 (30%) in RPBE. These are too few for a pass.", "A lower arrangement may exist. A fragment that is no step's reactant has seldom had such a start.", "Of 161 random states and tops on covered faces, a search twice as long from another seed found one lower by over 0.1 eV for 29 (18%), by 1.12 eV at most, and only a higher one for 25. It found one for 1 of the 2 that had none.", "In 14 random cases with no spin in the narrower cells, VASP's r²SCAN+rVV10 gave the saddles' heights over their two ends within 0.008 eV of this program's on average (1.0% of their mean size), and 0.04 eV at worst."], "outcome": "The top is a saddle that was converged on DFT's forces, with a negative curvature along its mode. DFT relaxations from its two sides gave the structures before and after it. Those could stop at 0.05 eV/Å, so either may be a shelf and no true minimum.", "top_above_the_reactants_eV": {"covered": {"rev-vdW-DF2": 0.24, "r²SCAN+rVV10": 0.3, "optB88-vdW": 0.27, "RPBE": 0.24, "range": "0.06 eV, 23% of their mean size (0.06 eV without RPBE)"}, "clean": {"rev-vdW-DF2": 0.17, "r²SCAN+rVV10": 0.18, "optB88-vdW": 0.17, "RPBE": 0.16}}, "top_above_the_free_molecule_eV": {"covered": {"rev-vdW-DF2": -4.2, "r²SCAN+rVV10": -4.22, "optB88-vdW": -4.04, "RPBE": -1.88, "range": "2.34 eV, 65% of their mean size (0.18 eV without RPBE)", "signs": "agree"}, "clean": {"rev-vdW-DF2": -5.58, "r²SCAN+rVV10": -5.73, "optB88-vdW": -5.47, "RPBE": -3.43}}, "rise_of_the_top_from_the_clean_face_eV": {"rev-vdW-DF2": 1.38, "r²SCAN+rVV10": 1.51, "optB88-vdW": 1.43, "RPBE": 1.56, "range": "0.18 eV, 12% of their mean size (0.13 eV without RPBE)", "signs": "agree"}, "entrance": "PET-MAD pressed the molecule through the layer onto the slab and lifted it off in several ways, and DFT relaxed only the highest point of the lowest one or two, with the height of its centre held and springs that keep its bonds from stretching far, which can raise it. A point whose layer then moved by over 0.8 Å is passed over, so the easiest way in may be lower. It lay 2.8 Å from the slab, and at -0.56 eV against the free molecule in rev-vdW-DF2. So no clear barrier over the gas was seen, but the potential may hide one further in.", "rates": {"about": "By transition-state theory, at kT/h over the highest in free energy of the top and the two sides, with no tunnelling, diffusion or count of equivalent paths. Where two fragments meet, a constant is per site, and is to be multiplied by both coverages. The adsorbate's atoms vibrate harmonically on a rigid slab, with imaginary modes and those under 50 cm⁻¹ raised to that, which understates the entropy of what is loosely bound. They leave out the layer's own vibrations and the entropy of its arrangements. The products apart have no energy here, so no rise to them is counted.", "°C": [200, 300, 400], "forward": {"rev-vdW-DF2_zero_point_change_to_the_top_eV": -0.01, "rev-vdW-DF2_prefactor_over_the_top_at_300_°C_per_s": "2.6e+12", "log10_rate_constant_per_s": {"rev-vdW-DF2": [9.9, 10.4, 10.7], "r²SCAN+rVV10": [9.3, 9.9, 10.3], "optB88-vdW": [9.6, 10.1, 10.5], "RPBE": [9.9, 10.4, 10.7], "range": [0.6, 0.5, 0.4], "range_without_RPBE": [0.6, 0.5, 0.4]}}, "from_the_gas": {"about": "Of an ideal gas that is trapped at every collision, and then either leaves or takes this step, on 15 sites a nm². It assumes a free way to where the path begins, which may be a ready hole in the layer, so the real chance may be orders of magnitude lower.", "collisions_per_site_and_s_at_10_Pa": [5200.0, 4800.0, 4400.0], "log10_chance_per_collision_if_the_way_in_is_free": {"rev-vdW-DF2": [0.0, 0.0, 0.0], "r²SCAN+rVV10": [0.0, 0.0, 0.0], "optB88-vdW": [0.0, 0.0, 0.0], "RPBE": [0.0, 0.0, 0.0], "range": [0.0, 0.0, 0.0], "range_without_RPBE": [0.0, 0.0, 0.0]}}}, "in_rev-vdW-DF2": {"apart": {"MoCl4*": "Mo to 3 Mo; Cl to 2 Mo; Cl to 1 Mo (×2); Cl to 3 Mo"}, "along_the_path": {"before": {"eV_against_the_top_on_the_structures_mesh": -0.21, "parting_Mo1–Cl5_Å": 2.58, "bonded": "Mo to 3 Mo; Cl to 1 Mo (×2); Cl to 2 Mo; Cl to 3 Mo"}, "top": {"eV_against_the_top_on_the_structures_mesh": 0.0, "parting_Mo1–Cl5_Å": 3.5, "bonded": "Mo to 4 Mo; Cl to 1 Mo (×2); Cl to 2 Mo; Cl to 3 Mo"}, "after": {"eV_against_the_top_on_the_structures_mesh": -0.28, "parting_Mo1–Cl5_Å": 3.99, "bonded": "Mo to 4 Mo; Cl to 2 Mo (×2); Cl to 3 Mo"}}, "at_the_top": {"bonds_to_the_slab_Å": {"Mo1–Mo(s)": [2.39, 2.68, 2.86, 3.08], "Cl2–Mo(s)": [2.71], "Cl3–Mo(s)": [2.57, 2.73], "Cl4–Mo(s)": [2.77], "Cl5–Mo(s)": [2.49, 2.52, 2.54]}, "own_bonds_Å": {"Mo1–Cl2": 2.44, "Mo1–Cl3": 2.58, "Mo1–Cl4": 2.36}, "bader_charge_e": -1.44, "bader_charges_e": {"Mo1": 0.75, "Cl2": -0.56, "Cl3": -0.56, "Cl4": -0.54, "Cl5": -0.55}, "work_function_eV": {"the_layer_alone": 4.84, "with_it": 4.91}, "wavenumbers_cm-1": "53i 79 87 99 113 119 122 147 177 186 202 213 245 252 312", "to_the_nearest_spectators_Å": ["Cl3–H(l) 2.57", "Cl4–H(l) 2.58", "Cl4–H(l) 2.72"], "structure_Å": "Mo1 0.00 0.00 1.95; Cl2 2.21 0.86 2.53; Cl3 -0.62 -2.49 2.30; Cl4 -2.00 0.88 2.83; Cl5 2.65 -2.28 1.88; Mo(s) 0.55 1.20 -0.04; Mo(s) 1.41 -1.40 -0.10; Mo(s) -2.17 1.14 0.08; Mo(s) -1.26 -1.42 0.05; Mo(s) 3.27 1.15 0.06; Mo(s) -0.33 -3.97 0.03; Mo(s) 2.42 -3.96 0.02; Mo(s) 4.17 -1.45 0.02; H(l) -2.87 -2.41 1.08; H(l) -3.71 0.15 1.04; H(l) -1.74 2.92 1.05"}}, "notes": ["Where a top lies below the reactants or the products, the barrier is only the rise to the higher of those."], "doubts": ["Some of these results are doubtful; see the notes after them."], "notes_on_the_results": {"doubts": ["On PET-MAD 7 of 56 starts of MoCl4* broke up, so it may split where it reaches the slab, as most of those starts put it in a ready hole in the layer. Its state is only the lowest that stayed whole.", "In rev-vdW-DF2 4 of 5 starts of MoCl4* on the clean face didn't stay as they were. The lowest of those became MoCl2* + 2 Cl*, 0.98 eV below the given state, which may be short-lived.", "On PET-MAD 63 of 64 starts of MoCl4* on the clean face broke up, so it may split as it lands. Its state is only the lowest that stayed whole."]}, "run_times": ["a search for a fragment's layers with the learned potential PET-MAD (90 atoms): 822 s on 16 vCPUs (AMD EPYC).", "anneals by molecular dynamics, and relaxations with a learned potential, and not DFT (76 atoms): 95 s on one shared H100.", "relaxations with a learned potential, and not DFT (76 atoms): 1 s on one shared H100.", "rev-vdW-DF2 relaxation of a slab in our DFT code, 4 runs (76 atoms): 32 to 35 s each on 16 vCPUs (AMD EPYC).", "rev-vdW-DF2 single point on a slab in our DFT code, with a search for lower electronic states, 4 runs (76 to 81 atoms): 19 to 405 s each on 16 vCPUs (AMD EPYC).", "a search for a fragment's poses with the learned potential PET-MAD (69 atoms): 373 s on 16 vCPUs (AMD EPYC).", "a search for a step's saddles with the learned potential PET-MAD, 2 runs (69 to 81 atoms): 458 to 1,420 s each on 16 vCPUs (AMD EPYC).", "a search for a fragment's poses among spectators with the learned potential PET-MAD (81 atoms): 469 s on 16 vCPUs (Intel Xeon).", "rev-vdW-DF2 search for a saddle and its ends in our DFT code, with the learned potential PET-MAD choosing the steps (81 atoms): 1,482 s on 16 vCPUs (Intel Xeon).", "r²SCAN+rVV10 single point on a slab in our DFT code, with a search for lower electronic states, 2 runs (76 to 81 atoms): 164 to 324 s each on 16 vCPUs (AMD EPYC, Intel Xeon).", "optB88-vdW single point on a slab in our DFT code, with a search for lower electronic states, 2 runs (76 to 81 atoms): 36 to 68 s each on 16 vCPUs (AMD EPYC).", "RPBE single point on a slab in our DFT code, with a search for lower electronic states, 2 runs (76 to 81 atoms): 33 to 78 s each on 16 vCPUs (AMD EPYC, Intel Xeon).", "rev-vdW-DF2 force constants of an adsorbate by finite differences in our DFT code (81 atoms): 647 s on 16 vCPUs (Intel Xeon)."]}